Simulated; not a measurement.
{"series": "The resistivity of Li in place of an atom in conductors for wiring", "what_changes": "the conductor, and the site in a compound", "about": "These values are gathered from the members' own records, and the series may have further members that aren't given here. A pair of members is compared in the methods that have both. The methods disagree on it if two put it in opposite orders, each by more than any stated margin, and it's otherwise too close to tell if one is within that margin. Signs are counted likewise. A percentage is null where the mean size is within the margin. Agreement between methods doesn't show that they're right.", "quantities": [{"quantity": "the added resistivity in the dilute limit, in µΩ·cm per at.%, as a mean over directions", "methods_and_checks": ["The cold residual resistivity of a lone relaxed defect, by plane-wave PAW DFT, with no spin–orbit coupling. This method passed its lab check on elemental metals. The main method differed from the measured residual resistivities of 67 solutes and vacancies, in 12 elemental metals, by 30% on average, where our limit for passing is 35%. The 6 vacancies were off by a factor of 1.6 on average (5 too high), and the 12 solutes in cobalt by a factor of 1.6 on average (11 too low). The worst was a magnetic solute, too low by a factor of 4.9 in r²SCAN, but within a quarter in three other functionals. The main method differed from 6 less certain values, among them Ru's only two, by a factor of 2.3 on average. We found no measurement for Rh, Ir or a compound."], "members": [{"member": "Ir: Li on the Ir site", "note": "Spin–orbit coupling, which these values lack, raises the small cell's by 16%.", "r²SCAN": 4.03, "PBEsol": 3.99, "RPBE": 4.03, "LAK": 4.15}, {"member": "Mo: Li on the Mo site", "note": "Its r²SCAN energy of formation is about 0.3 eV lower than in the small cell, and so may not have converged.", "r²SCAN": 4.12, "PBEsol": 3.99, "RPBE": 4.09, "LAK": 4.48}, {"member": "Rh: Li on the Rh site", "r²SCAN": 3.14, "PBEsol": 3.18, "RPBE": 3.19, "LAK": 3.12}, {"member": "Ru: Li on the Ru site", "r²SCAN": 6.35, "PBEsol": 6.4, "RPBE": 6.43, "LAK": 6.38}, {"member": "Ta: Li on the Ta site", "r²SCAN": 4.63, "PBEsol": 4.39, "RPBE": 4.66, "LAK": 5.36}, {"member": "Al: Li on the Al site", "r²SCAN": 0.821, "PBEsol": 0.81, "RPBE": 0.82, "LAK": 0.775}, {"member": "Co: Li on the Co site"}, {"member": "Nb: Li on the Nb site", "r²SCAN": 3.79, "PBEsol": 3.72, "RPBE": 3.82, "LAK": 4.0}, {"member": "W: Li on the W site", "note": "Spin–orbit coupling, which these values lack, raises the small cell's by 46%.", "r²SCAN": 7.9, "PBEsol": 6.03, "RPBE": 7.21, "LAK": 15.6}]}]}